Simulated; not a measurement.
{"formula": "TiMn3Pd12", "space_group": "P4/mmm", "property": "magnetic moments under pressure", "method": {"name": "r²SCAN, from cells of slightly less and more volume with the shape and atoms relaxed, at 0 K", "program": "dft", "known_error": "In our tests of r²SCAN on three strongly magnetic metals, the net moment's fall with pressure was within 12% of the measured one in two of them, but three times too small in YFe₂, and in 29 crystals whose d ln m/d ln V was 1 or more, another meta-GGA found no magnetic order in half, and typically differed by a factor of two in the rest."}, "notes": ["The remaining notes are on the crystal's structure and ground state.", "r²SCAN can give a metal moments that are too large, or that the real one lacks, and can choose the wrong order."], "caution": "The crystal's structure or ground state is in some doubt; see the notes after the results.", "structure": {"cell": {"a": 3.902, "c": 15.59}, "sites": [["Ti", "1a", 0, 0, 0], ["Mn", "1b", 0, 0, 0.5], ["Mn", "2g", 0, 0, 0.2509], ["Pd", "1c", 0.5, 0.5, 0], ["Pd", "1d", 0.5, 0.5, 0.5], ["Pd", "2h", 0.5, 0.5, 0.2487], ["Pd", "4i", 0, 0.5, 0.1223], ["Pd", "4i", 0, 0.5, 0.375]], "relaxed_in": "r²SCAN", "starting_structure": "a calculated one from the Alexandria database"}, "values": {"log_moment_slope_with_log_volume": 0.2, "hydrostatic_bulk_modulus_GPa": 169}, "ground_state": {"method": "r²SCAN", "program": "dft", "energy_above_hull_meV_per_atom": 4, "magnetic_order": "antiferromagnetic", "kind_of_order_is_decided_in_this_method": false}, "notes_on_the_results": {"notes": ["With 2% less and more volume (steps of 0.02 in ln V), and the shape and atoms relaxed, in the same magnetic order, the pressure changes by +3.55 and −3.19 GPa, which is a bulk modulus of 169 GPa. Each 1% of volume changes a by 0.33% and c by 0.34%.", "The integral of the spin density's size, which is 0.97 μB per atom, changes by −0.44% when squeezed and by +0.38% when stretched, so d ln m/d ln V is 0.20.", "The remaining notes are on the crystal's structure and ground state.", "The magnetic order is undecided, since the lowest states are too close to rank with confidence."]}, "run_times": {"this_property": ["r²SCAN relaxation in a fixed cell, 7 runs (32 atoms, 196 k-points, spin-polarised): from 57 s (2 steps) to 4.5 min (3 steps) on 16 vCPUs, summing to 15 min."]}}